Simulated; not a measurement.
{"formula": "C14H8Li2O4", "space_group": "P2_1/c", "property": "phonon spectrum", "method": {"name": "harmonic phonons by finite displacements in r²SCAN+rVV10", "program": "The DFT code for the forces and phonopy 4.13 for the interpolation, with our own scripts for the force constants and sums", "known_error": "In our tests of r²SCAN on insulators without moments, the highest optical frequency at Γ, without any longitudinal shift, was typically 1.3% from the measured one (91 crystals) and the entropy at 298 K 1.2% (62), with nine in ten within about 6 and 4%, but one soft polar mode was 30% too low."}, "notes": ["The force constants are from frozen waves at 8 distinct wavevectors, on a superlattice that is at least 10 Å across.", "The LO–TO splitting is from Born charges and ε∞ found by perturbation theory with r²SCAN.", "The sums over the modes are given whether or not the crystal survives to each temperature, and leave out anharmonicity and thermal expansion.", "An instability between the calculated wavevectors could be missed, as could a weak one to a uniform strain.", "The Debye temperature is that of a Debye spectrum with the same mean frequency, and can lie far from the usual one, which rests on the sound waves.", "The dispersion's lines are in the reciprocal axes of the conventional cell, and run from Γ up to the wave that doubles the primitive cell. A point with * is interpolated, which is least sure for the lowest branches, and can make a real mode imaginary. At ζ = 0 the longitudinal modes have their shift for that direction. Only the lowest and the highest modes are listed, and … stands for the rest.", "Wavevectors q are in the reciprocal axes of the conventional cell.", "The remaining notes are on the crystal's structure and ground state.", "The gap in r²SCAN+rVV10 is typically 20 to 30% too narrow, by our tests."], "caution": "Some of these results are doubtful; see the notes after them.", "structure": {"cell": {"a": 12.675, "b": 5.183, "c": 8.044, "beta": 98.77}, "sites": [["Li", "4e", 0.0103, 0.1095, 0.1515], ["H", "4e", 0.2284, 0.5936, 0.4264], ["H", "4e", 0.2566, 0.2007, 0.2049], ["H", "4e", 0.411, 0.6374, 0.3712], ["H", "4e", 0.4411, 0.1575, 0.1579], ["C", "4e", 0.1209, 0.6071, 0.1117], ["C", "4e", 0.2295, 0.5571, 0.0682], ["C", "4e", 0.2751, 0.74, 0.9737], ["C", "4e", 0.2908, 0.1549, 0.6312], ["C", "4e", 0.3794, 0.7152, 0.9451], ["C", "4e", 0.3959, 0.1774, 0.6043], ["C", "4e", 0.4435, 0.5089, 0.0124], ["O", "4e", 0.0782, 0.6788, 0.5666], ["O", "4e", 0.0785, 0.0571, 0.6971]], "relaxed_in": "r²SCAN+rVV10", "starting_structure": "a measured one from the Crystallography Open Database"}, "values": {"has_imaginary_modes": null, "highest_frequency_cm-1": 3205, "optical_frequencies_at_gamma_cm-1": [59, 77, 81, 82, 84, 93, 103, 118, 122, 124, 130, 148, 152, 154, 155, 155, 178, 181, 207, 210, 212, 213, 225, 230, 236, 256, 269, 271, 294, 316, 322, 355, 361, 363, 370, 380, 391, 409, 417, 420, 422, 423, 431, 438, 441, 447, 454, 458, 458, 463, 471, 486, 493, 543, 543, 554, 558, 564, 575, 576, 576, 638, 639, 655, 658, 683, 684, 711, 711, 719, 724, 761, 763, 780, 790, 818, 825, 846, 847, 850, 856, 866, 870, 871, 876, 881, 883, 895, 896, 988, 990, 992, 992, 1015, 1016, 1021, 1022, 1022, 1023, 1033, 1035, 1036, 1037, 1124, 1126, 1150, 1151, 1162, 1164, 1165, 1165, 1194, 1203, 1240, 1247, 1292, 1292, 1318, 1319, 1320, 1321, 1353, 1354, 1363, 1364, 1397, 1404, 1419, 1425, 1429, 1437, 1442, 1453, 1516, 1517, 1548, 1550, 1551, 1560, 1562, 1577, 1605, 1609, 1609, 1620, 1626, 1629, 1639, 1641, 3164, 3164, 3164, 3164, 3182, 3182, 3183, 3183, 3196, 3197, 3197, 3198, 3201, 3202, 3203, 3205], "frequencies_at_zone_boundary_cm-1": {"q = (1/2, 1/2, 1/2)": [8, 8, 68, 68, 79, 79, 83, 83, 107, 107, 112, 112, 124, 124, 141, 141, 141, 141, 160, 160, 197, 197, 209, 209, 221, 221, 256, 256, 257, 257, 280, 280, 322, 322, 356, 356, 367, 367, 392, 392, 405, 405, 407, 407, 417, 417, 422, 422, 441, 441, 474, 474, 491, 491, 499, 499, 542, 542, 561, 561, 564, 564, 573, 573, 640, 640, 658, 658, 686, 686, 713, 713, 727, 727, 761, 761, 797, 797, 821, 821, 841, 841, 855, 855, 862, 862, 872, 872, 887, 887, 897, 897, 993, 993, 993, 993, 1016, 1016, 1016, 1016, 1023, 1023, 1035, 1035, 1036, 1036, 1127, 1127, 1153, 1153, 1164, 1164, 1166, 1166, 1194, 1194, 1239, 1239, 1291, 1291, 1320, 1320, 1322, 1322, 1356, 1356, 1367, 1367, 1404, 1404, 1416, 1416, 1426, 1426, 1440, 1440, 1516, 1516, 1549, 1549, 1555, 1555, 1592, 1592, 1605, 1605, 1628, 1628, 1639, 1639, 1648, 1648, 3164, 3164, 3164, 3164, 3182, 3182, 3184, 3184, 3196, 3196, 3198, 3198, 3202, 3202, 3203, 3203], "q = (1/2, 0, 0)": [25, 26, 38, 44, 76, 81, 83, 109, 110, 112, 115, 117, 120, 128, 131, 146, 150, 154, 158, 178, 190, 190, 196, 203, 214, 218, 238, 257, 266, 271, 276, 290, 307, 311, 351, 357, 360, 380, 398, 398, 400, 414, 422, 425, 432, 436, 440, 443, 446, 448, 450, 465, 466, 473, 485, 504, 543, 552, 559, 560, 569, 570, 573, 579, 638, 638, 655, 658, 685, 686, 708, 710, 719, 725, 760, 762, 784, 794, 816, 822, 847, 851, 854, 856, 867, 867, 871, 877, 882, 883, 894, 896, 988, 990, 992, 992, 1015, 1016, 1021, 1022, 1023, 1023, 1033, 1035, 1036, 1037, 1124, 1126, 1150, 1151, 1162, 1163, 1165, 1166, 1194, 1204, 1240, 1247, 1292, 1292, 1318, 1319, 1320, 1321, 1353, 1354, 1363, 1364, 1406, 1418, 1425, 1428, 1437, 1443, 1452, 1454, 1516, 1517, 1541, 1550, 1551, 1563, 1573, 1574, 1596, 1613, 1614, 1617, 1626, 1629, 1639, 1643, 3164, 3164, 3164, 3164, 3182, 3182, 3183, 3183, 3196, 3197, 3197, 3198, 3201, 3202, 3204, 3205], "q = (0, 1/2, 1/2)": [26, 26, 64, 64, 71, 71, 95, 95, 96, 96, 114, 114, 133, 133, 143, 143, 145, 145, 158, 158, 193, 193, 216, 216, 225, 225, 240, 240, 251, 251, 281, 281, 328, 328, 360, 360, 361, 361, 395, 395, 396, 396, 406, 406, 421, 421, 431, 431, 443, 443, 474, 474, 490, 490, 495, 495, 543, 543, 560, 560, 565, 565, 572, 572, 640, 640, 658, 658, 683, 683, 717, 717, 726, 726, 765, 765, 793, 793, 824, 824, 841, 841, 853, 853, 863, 863, 871, 871, 887, 887, 897, 897, 992, 992, 993, 993, 1016, 1016, 1016, 1016, 1023, 1023, 1035, 1035, 1036, 1036, 1127, 1127, 1153, 1153, 1164, 1164, 1166, 1166, 1194, 1194, 1239, 1239, 1291, 1291, 1320, 1320, 1322, 1322, 1356, 1356, 1367, 1367, 1400, 1400, 1418, 1418, 1427, 1427, 1438, 1438, 1516, 1516, 1549, 1549, 1566, 1566, 1574, 1574, 1614, 1614, 1628, 1628, 1639, 1639, 1647, 1647, 3164, 3164, 3164, 3164, 3182, 3182, 3184, 3184, 3196, 3196, 3198, 3198, 3202, 3202, 3203, 3203], "q = (1/2, 1/2, 0)": [28, 28, 70, 70, 72, 72, 88, 88, 92, 92, 120, 120, 123, 123, 136, 136, 142, 142, 166, 166, 189, 189, 219, 219, 222, 222, 248, 248, 260, 260, 284, 284, 322, 322, 356, 356, 366, 366, 389, 389, 402, 402, 412, 412, 417, 417, 423, 423, 443, 443, 474, 474, 488, 488, 500, 500, 543, 543, 560, 560, 565, 565, 573, 573, 640, 640, 658, 658, 686, 686, 713, 713, 726, 726, 760, 760, 796, 796, 822, 822, 842, 842, 855, 855, 861, 861, 871, 871, 887, 887, 897, 897, 992, 992, 993, 993, 1016, 1016, 1017, 1017, 1023, 1023, 1034, 1034, 1037, 1037, 1128, 1128, 1153, 1153, 1164, 1164, 1166, 1166, 1193, 1193, 1238, 1238, 1291, 1291, 1320, 1320, 1322, 1322, 1355, 1355, 1367, 1367, 1403, 1403, 1416, 1416, 1427, 1427, 1440, 1440, 1516, 1516, 1549, 1549, 1554, 1554, 1591, 1591, 1604, 1604, 1628, 1628, 1639, 1639, 1651, 1651, 3164, 3164, 3164, 3164, 3182, 3182, 3184, 3184, 3196, 3196, 3198, 3198, 3202, 3202, 3204, 3204], "q = (0, 1/2, 0)": [32, 32, 73, 73, 78, 78, 79, 79, 94, 94, 110, 110, 132, 132, 142, 142, 150, 150, 153, 153, 202, 202, 217, 217, 228, 228, 236, 236, 245, 245, 287, 287, 326, 326, 349, 349, 373, 373, 392, 392, 401, 401, 407, 407, 421, 421, 430, 430, 441, 441, 470, 470, 486, 486, 505, 505, 542, 542, 561, 561, 565, 565, 572, 572, 640, 640, 658, 658, 683, 683, 716, 716, 726, 726, 764, 764, 792, 792, 824, 824, 841, 841, 853, 853, 862, 862, 870, 870, 887, 887, 898, 898, 992, 992, 993, 993, 1016, 1016, 1017, 1017, 1023, 1023, 1034, 1034, 1037, 1037, 1128, 1128, 1153, 1153, 1164, 1164, 1166, 1166, 1193, 1193, 1239, 1239, 1291, 1291, 1320, 1320, 1322, 1322, 1356, 1356, 1367, 1367, 1401, 1401, 1417, 1417, 1428, 1428, 1438, 1438, 1516, 1516, 1549, 1549, 1563, 1563, 1575, 1575, 1612, 1612, 1628, 1628, 1639, 1639, 1650, 1650, 3164, 3164, 3164, 3164, 3182, 3182, 3184, 3184, 3197, 3197, 3198, 3198, 3202, 3202, 3204, 3204], "q = (1/2, 0, 1/2)": [45, 45, 55, 55, 74, 74, 84, 84, 105, 105, 112, 112, 117, 117, 144, 144, 155, 155, 174, 174, 182, 182, 213, 213, 229, 229, 234, 234, 256, 256, 289, 289, 309, 309, 351, 351, 390, 390, 400, 400, 409, 409, 424, 424, 431, 431, 437, 437, 444, 444, 456, 456, 471, 471, 485, 485, 545, 545, 555, 555, 569, 569, 577, 577, 638, 638, 657, 657, 685, 685, 708, 708, 722, 722, 760, 760, 792, 792, 819, 819, 851, 851, 853, 853, 868, 868, 873, 873, 883, 883, 895, 895, 989, 989, 992, 992, 1016, 1016, 1022, 1022, 1022, 1022, 1034, 1034, 1037, 1037, 1126, 1126, 1151, 1151, 1163, 1163, 1165, 1165, 1198, 1198, 1242, 1242, 1292, 1292, 1319, 1319, 1320, 1320, 1353, 1353, 1364, 1364, 1413, 1413, 1425, 1425, 1433, 1433, 1441, 1441, 1517, 1517, 1550, 1550, 1552, 1552, 1577, 1577, 1603, 1603, 1619, 1619, 1627, 1627, 1640, 1640, 3164, 3164, 3164, 3164, 3182, 3182, 3183, 3183, 3196, 3196, 3198, 3198, 3202, 3202, 3204, 3204], "q = (0, 0, 1/2)": [48, 48, 51, 51, 69, 69, 84, 84, 104, 104, 108, 108, 117, 117, 143, 143, 159, 159, 169, 169, 193, 193, 209, 209, 227, 227, 244, 244, 256, 256, 279, 279, 319, 319, 354, 354, 373, 373, 400, 400, 414, 414, 423, 423, 430, 430, 440, 440, 443, 443, 461, 461, 467, 467, 489, 489, 542, 542, 555, 555, 570, 570, 577, 577, 638, 638, 656, 656, 683, 683, 711, 711, 723, 723, 762, 762, 791, 791, 822, 822, 848, 848, 852, 852, 869, 869, 873, 873, 883, 883, 896, 896, 989, 989, 992, 992, 1016, 1016, 1021, 1021, 1022, 1022, 1034, 1034, 1037, 1037, 1126, 1126, 1151, 1151, 1163, 1163, 1165, 1165, 1198, 1198, 1243, 1243, 1292, 1292, 1319, 1319, 1320, 1320, 1353, 1353, 1364, 1364, 1401, 1401, 1426, 1426, 1435, 1435, 1440, 1440, 1517, 1517, 1550, 1550, 1556, 1556, 1571, 1571, 1608, 1608, 1618, 1618, 1627, 1627, 1639, 1639, 3164, 3164, 3164, 3164, 3182, 3182, 3183, 3183, 3196, 3196, 3198, 3198, 3202, 3202, 3204, 3204]}, "dispersion_cm-1": {"(ζ, 0, 0)": {"ζ = 0": [0, 0, 0, 59, 77, 81, 82, 85, 93, 103, 118, 122, 124, 130, 148, 152, 154, "…", 3198, 3201, 3202, 3203, 3205], "ζ = 1/4*": [14, 15, 49, 61, 69, 78, 78, 91, 101, 111, 113, 118, 123, 130, 136, "…", 3198, 3201, 3202, 3203, 3205], "ζ = 1/2": [25, 26, 38, 44, 77, 81, 83, 109, 110, 112, 115, 117, 120, 128, 131, "…", 3198, 3201, 3202, 3203, 3205]}, "(0, ζ, 0)": {"ζ = 0": [0, 0, 0, 59, 77, 81, 82, 85, 93, 103, 118, 122, 124, 131, 148, 152, 154, "…", 3198, 3201, 3202, 3203, 3205], "ζ = 1/4*": [33, 39, 58, 63, 73, 75, 84, 91, 92, 105, 120, 124, 128, 131, 134, "…", 3198, 3202, 3202, 3203, 3204], "ζ = 1/2": [32, 32, 73, 73, 79, 79, 79, 79, 94, 94, 110, 110, 132, 132, 142, 142, 150, 150, 153, 153, 202, 202, 217, 217, 228, 228, 236, 236, 245, 245, "…", 3184, 3184, 3197, 3197, 3198, 3198, 3202, 3202, 3203, 3203]}, "(0, 0, ζ)": {"ζ = 0": [0, 0, 0, 59, 77, 81, 82, 85, 93, 103, 119, 122, 124, 130, 148, 152, 154, "…", 3198, 3201, 3202, 3203, 3205], "ζ = 1/4*": [26, 27, 39, 61, 70, 73, 78, 92, 100, 100, 110, 116, 121, 134, 141, "…", 3198, 3201, 3202, 3204, 3205], "ζ = 1/2": [48, 48, 51, 51, 69, 69, 84, 84, 104, 104, 108, 108, 117, 117, 143, 143, 159, 159, 169, 169, 193, 193, 209, 209, 227, 227, 244, 244, 256, 256, "…", 3183, 3183, 3196, 3196, 3198, 3198, 3202, 3202, 3204, 3204]}}, "density_of_states": {"bin_width_cm-1": 200, "percent_of_modes": [13, 11, 14, 8, 11, 12, 8, 9, 5, 0, 0, 0, 0, 0, 0, 7, 2]}, "mean_frequency_cm-1": 1017, "mean_frequency_by_element_cm-1": {"Li": 401, "H": 1667, "C": 881, "O": 499}, "debye_temperature_of_the_mean_frequency_K": 1951, "widest_gap_cm-1": 1513, "branch_groups": [{"branches": 32, "range_cm-1": [0, 295], "kinetic_energy_percent": {"C": 52, "O": 38}}, {"branches": 2, "range_cm-1": [307, 328], "kinetic_energy_percent": {"C": 76, "O": 10}}, {"branches": 22, "range_cm-1": [348, 526], "kinetic_energy_percent": {"Li": 45, "C": 35, "O": 11}}, {"branches": 8, "range_cm-1": [542, 579], "kinetic_energy_percent": {"C": 47, "O": 34, "H": 11}}, {"branches": 2, "range_cm-1": [638, 640], "kinetic_energy_percent": {"C": 93}}, {"branches": 2, "range_cm-1": [655, 658], "kinetic_energy_percent": {"C": 93}}, {"branches": 2, "range_cm-1": [683, 687], "kinetic_energy_percent": {"C": 73, "O": 21}}, {"branches": 4, "range_cm-1": [708, 727], "kinetic_energy_percent": {"C": 74, "H": 22}}, {"branches": 2, "range_cm-1": [760, 765], "kinetic_energy_percent": {"C": 70, "O": 23}}, {"branches": 2, "range_cm-1": [780, 797], "kinetic_energy_percent": {"C": 59, "H": 34}}, {"branches": 2, "range_cm-1": [816, 826], "kinetic_energy_percent": {"C": 80, "H": 13}}, {"branches": 12, "range_cm-1": [840, 898], "kinetic_energy_percent": {"C": 43, "H": 41, "O": 16}}, {"branches": 4, "range_cm-1": [988, 994], "kinetic_energy_percent": {"H": 72, "C": 28}}, {"branches": 6, "range_cm-1": [1015, 1023], "kinetic_energy_percent": {"H": 53, "C": 47}}, {"branches": 4, "range_cm-1": [1033, 1037], "kinetic_energy_percent": {"C": 67, "H": 33}}, {"branches": 2, "range_cm-1": [1124, 1128], "kinetic_energy_percent": {"H": 78, "C": 22}}, {"branches": 2, "range_cm-1": [1150, 1153], "kinetic_energy_percent": {"H": 65, "C": 34}}, {"branches": 4, "range_cm-1": [1162, 1166], "kinetic_energy_percent": {"C": 53, "H": 33, "O": 14}}, {"branches": 2, "range_cm-1": [1193, 1204], "kinetic_energy_percent": {"H": 76, "C": 21}}, {"branches": 2, "range_cm-1": [1238, 1247], "kinetic_energy_percent": {"H": 65, "C": 30}}, {"branches": 2, "range_cm-1": [1291, 1292], "kinetic_energy_percent": {"C": 78, "H": 22}}, {"branches": 4, "range_cm-1": [1318, 1322], "kinetic_energy_percent": {"H": 58, "C": 42}}, {"branches": 2, "range_cm-1": [1353, 1356], "kinetic_energy_percent": {"C": 51, "H": 47}}, {"branches": 2, "range_cm-1": [1363, 1367], "kinetic_energy_percent": {"C": 98}}, {"branches": 8, "range_cm-1": [1397, 1455], "kinetic_energy_percent": {"C": 70, "O": 17, "H": 13}}, {"branches": 2, "range_cm-1": [1515, 1517], "kinetic_energy_percent": {"C": 62, "H": 38}}, {"branches": 14, "range_cm-1": [1541, 1651], "kinetic_energy_percent": {"C": 81, "H": 11}}, {"branches": 4, "range_cm-1": [3164, 3164], "kinetic_energy_percent": {"H": 92}}, {"branches": 4, "range_cm-1": [3182, 3184], "kinetic_energy_percent": {"H": 92}}, {"branches": 8, "range_cm-1": [3196, 3205], "kinetic_energy_percent": {"H": 92}}], "zero_point_energy_meV_per_atom": 189.1, "vibrational_free_energy_meV_per_atom": {"50 K": 189, "100 K": 188, "200 K": 183, "298 K": 175, "600 K": 130, "1000 K": 32}, "vibrational_entropy_J_per_K_mol_atoms": {"50 K": 1.0, "100 K": 2.7, "200 K": 6.2, "298 K": 9.6, "600 K": 18.8, "1000 K": 28.2}, "isochoric_heat_capacity_J_per_K_mol_atoms": {"50 K": 1.6, "100 K": 3.6, "200 K": 7.0, "298 K": 10.0, "600 K": 16.4, "1000 K": 20.2}, "isochoric_specific_heat_at_298_K_J_per_g_K": 1.1, "mean_on_site_force_constant_N_per_m": {"Li": 71, "H": 230, "C": 793, "O": 415}, "rms_displacement_along_one_axis_at_298_K_Å": null, "rms_displacement_along_one_axis_at_0_K_Å": null, "rms_displacement_by_axis_at_298_K_Å": null}, "ground_state": {"method": "r²SCAN+rVV10", "program": "dft", "energy_above_hull_meV_per_atom": 144, "magnetic_order": "none"}, "notes_on_the_results": {"notes": ["The mode of 8 cm⁻¹ at q = (1/2, 1/2, 1/2) is within the calculation's noise of zero, and so might be imaginary.", "The optical frequencies at Γ are without the shift of the longitudinal modes, which takes none above the highest.", "The zone's boundary is listed only where a wave doubles the cell. The softest mode there has 73% of its kinetic energy on C and 17% on H. H moves furthest.", "A mode at Γ or on the zone's boundary is too soft, beside the calculation's noise, to be sure of its frequency or that it's real, so the displacements are unsettled and may be far off, and the sums at 50 to 200 K are less sure than the rest."]}, "run_times": {"this_property": ["r²SCAN+rVV10 single point, 382 runs: from 8 s (56 atoms, 32 k-points) to 89 s (112 atoms, 16 k-points) on 16 vCPUs, summing to 2.3 h.", "r²SCAN DFPT permittivity and Born charges with their ground state (56 atoms, 18 k-points, further k-points of its own for the field's response): 31 s on 16 vCPUs (AMD EPYC).", "phonopy, phonon spectrum and thermal properties from given force constants (56 atoms): 22 s on 4 vCPUs (AMD EPYC).", "phonopy, phonon density of states from given force constants (56 atoms): 8 s on 4 vCPUs (AMD EPYC).", "phonopy, phonon dispersion from given force constants (56 atoms): 3 s on 4 vCPUs (AMD EPYC).", "Together these used 37 vCPU-hours."]}}